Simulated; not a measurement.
{"formula": "Zr5Ge3", "space_group": "P6_3/mcm", "property": "surface energy and work function", "of": {"face": "(1 0 -1 1)", "termination": "half a plane of Zr, with Ge at 0.58 Å beneath it as cut"}, "method": {"name": "r²SCAN on a slab", "program": "dft", "known_error": "In our r²SCAN tests, work functions were 0.2 eV too low on average and up to 0.7 (37 faces of 16 crystals), and five elements' mean surface energies within 21% of measurement; compounds' are untested."}, "notes": ["The surface stress is rough: in our test on one face of a metal, it went from 0.8 to 1.9 N/m with the mesh and the thickness.", "The cut leaves half of one plane on each side, and a face that ends in a whole plane can have very different values.", "The cut breaks 24.8 Zr–Zr (2.81 to 3.56 Å) and 22.1 Zr–Ge (2.76 to 3.01 Å) bonds per nm², for the two new faces together.", "The slab is bare and stoichiometric. A learned potential (PET-OMat) chose its cut and starting positions, from which r²SCAN relaxed it. A reconstruction may have been missed, and no other thickness was tried."], "structure": {"cell": {"a": 8.085, "c": 5.613}, "sites": [["Zr", "4d", "1/3", "2/3", 0], ["Zr", "6g", 0.2541, 0, 0.25], ["Ge", "6g", 0.6126, 0, 0.25]], "relaxed_in": "r²SCAN", "starting_structure": "a calculated one from the Materials Project", "slab": {"atoms": 48, "thickness_A": 13.1, "surface_cell": {"a": 8.09, "b": 9.84, "gamma": 65.8}}}, "values": {"surface_energy_J_per_m2": 1.97, "work_function_eV": 3.43, "tensile_surface_stress_averaged_over_directions_N_per_m": 2.3, "outer_atoms_move_out_from_slab_middle_A": {"Zr": -0.27}}, "ground_state": {"method": "r²SCAN", "program": "dft", "energy_above_hull_meV_per_atom": 0, "magnetic_order": "none"}, "notes_on_the_results": {"notes": ["Another cut of this face gives 1.99 J/m², as the mean of its two sides."]}, "run_times": {"this_property": ["The learned potential PET-OMat, first guess at the structure, which DFT may not use (16 atoms): 10 s on 4 vCPUs (AMD EPYC).", "The learned potential PET-OMat, screening and relaxations of candidate slabs, 3 runs (at most 112 atoms): from 45 s (1 face) to 1.8 min (11 faces) on 16 vCPUs, summing to 3.5 min.", "r²SCAN relaxation in a fixed cell, 5 runs (cell with vacuum): from 71 s (32 atoms, 35 k-points, 3 steps) to 9.3 min (48 atoms, 20 k-points, 6 steps) on 16 vCPUs, summing to 27 min.", "r²SCAN single point, 9 runs: from 14 s (16 atoms, 588 k-points) to 3.3 min (48 atoms, 42 k-points, cell with vacuum) on 16 vCPUs (AMD EPYC), summing to 12 min.", "Together these used 11 vCPU-hours.", "These runs were for 5 cuts of its faces together."]}}